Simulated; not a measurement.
{"formula": "K2CaTa2O7", "space_group": "I4/mmm", "property": "effective masses", "method": {"name": "r²SCAN without spin–orbit coupling or phonons, as the bare bands' conductivity masses, averaged over each edge's carriers at 300 K", "program": "The DFT code and BoltzTraP2 26.3.1", "known_error": "We have no test on bands as narrow as its holes', whose masses depend strongly on the functional, and whose real carriers often hop as small polarons, while in our tests the electrons' masses of 12 semiconductors were 8% off HSE06's."}, "notes": ["A carrier's mass is the harmonic mean over directions.", "The distance to the next band is the least at one k-point, among the states within 0.1 eV of the edge.", "Values are capped at 50 mₑ. A heavier mass is only rough, and the interpolation's noise can make it far too light.", "Coordinates of k are in the reciprocal axes of the conventional cell.", "The remaining notes are on the crystal's structure and ground state.", "The gap in r²SCAN is typically 20 to 30% too narrow, by our tests."], "values": {"electron_mass_mₑ": 0.47, "electron_masses_by_direction_mₑ": {"in the ab plane": 0.31, "along c": "over 50"}, "electron_density_of_states_mass_mₑ": 1.1, "effective_density_of_conduction_states_at_300_K_per_cm3": 3.1e+19, "conduction_bottom_at": "Γ", "distance_to_the_next_conduction_band_eV": 0.12, "hole_mass_mₑ": 3.7, "hole_masses_by_direction_mₑ": {"in the ab plane": 2.5, "along c": 48}, "hole_density_of_states_mass_mₑ": 7.7, "effective_density_of_valence_states_at_300_K_per_cm3": 5.3e+20, "valence_top_at": "zone-boundary point k = (0.5, 0.5, 0)", "distance_to_the_next_valence_band_eV": 0.0}, "structure": {"cell": {"a": 3.958, "c": 21.664}, "sites": [["K", "4e", 0, 0, 0.1932], ["Ca", "2a", 0, 0, 0], ["Ta", "4e", 0, 0, 0.4048], ["O", "2b", 0, 0, 0.5], ["O", "4e", 0, 0, 0.319], ["O", "8g", 0, 0.5, 0.0851]], "relaxed_in": "r²SCAN", "starting_structure": "a calculated one, made by putting other elements into a structure from the Materials Project or the Crystallography Open Database and relaxing it with the learned potential PET-OMat"}, "ground_state": {"method": "r²SCAN", "program": "dft", "energy_above_hull_meV_per_atom": 9, "magnetic_order": "none"}, "notes_on_the_results": {"notes": ["Electrons, whose edge lies at Γ: 0.31 mₑ in the ab plane and 13000 along c, with a harmonic mean of 0.47. Their density-of-states mass, with all bands and valleys, is 1.14 mₑ. At the edge's own wavevector, the next band lies 0.13 eV higher. Among the states within 0.1 eV of the edge, that vertical distance falls to about 0.12 eV."]}, "run_times": {"this_property": ["r²SCAN single point with band energies, 2 runs (12 atoms, 64 k-points): 10 s (bands at 1 k-point) and 18 s (bands at 45 k-points) on 4 vCPUs (Intel Xeon).", "r²SCAN single point with band energies, 5 runs (12 atoms, 64 k-points): from 11 s to 31 s (both of those: bands at 320 k-points) on 16 vCPUs, summing to 83 s.", "BoltzTraP2, band interpolation and Boltzmann transport (12 atoms, 5 bands, 618 irreducible k-points): 29 s on 4 vCPUs (AMD EPYC).", "Together these used 26 vCPU-minutes."]}}